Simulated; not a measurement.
{"formula": "Hf2Pd3CuAl2", "space_group": "P3m1", "property": "orbital make-up of the electronic states", "method": {"name": "r²SCAN, with Löwdin's projections of the states", "program": "our DFT code", "known_error": "In our tests on 61 crystals, our DFT code and VASP agreed within 0.05 eV on a centre and 1 point on a share nine times in ten, but another choice of orbitals often changes a share by 10 to 60% of itself, and typically moves a centre by 0.1 eV, or by 0.3 for an early metal's d and 0.7 for a metal's p."}, "notes": ["Our DFT code projects the states on free atoms' orbitals, made orthogonal by Löwdin's method, and our own script averages over energy, so counts and shares are approximate.", "A shell's centre is the mean energy of the middle 80% of its filled states, over all its element's atoms, and its marks are the means around their 10% and 90% points. Its count includes its share of the bonds, so a formally empty shell has one too.", "Energies are from the Fermi level, and states are counted down to −12 eV, or −17 for Hf 5d and Al 3p. A shell may have gaps between its marks, so its centre is a mean and needn't be a level. Weight in a distant band can pull a mark far out, and the centre too.", "Densities of states are of both spins, and are converged to about 5%, except beside narrow peaks and in dips. Those at the Fermi level are averaged over about 0.1 eV, so beside a steep edge they take in its tail.", "The rest of the states lies in shells that aren't named, such as most elements' outer s, or in no orbital, as between the atoms. Most metals' empty p shells aren't projected on, so their neighbours' counts and shares take in part of that weight.", "These states are calculated without spin–orbit coupling, which would split Hf 5d."], "values": {"filled_shells": {"Hf 5d": {"electrons_per_atom": 2.9, "centre_eV": -2.67, "lower_mark_eV": -5.9, "upper_mark_eV": -0.4}, "Pd 4d": {"electrons_per_atom": 9.2, "centre_eV": -4.1, "lower_mark_eV": -5.5, "upper_mark_eV": -2.5}, "Cu 3d": {"electrons_per_atom": 9.6, "centre_eV": -3.61, "lower_mark_eV": -4.7, "upper_mark_eV": -2.7}, "Al 3p": {"electrons_per_atom": 2.5, "centre_eV": -3.1, "lower_mark_eV": -6.1, "upper_mark_eV": -0.4}}, "states_at_the_fermi_level_per_eV_per_atom": 0.35, "mean_states_per_eV_per_atom_in_ranges_from_the_fermi_level": {"−1.5 to 0 eV": 0.49, "−0.3 to 0 eV": 0.41, "0 to 0.3 eV": 0.43, "0 to 1.5 eV": 0.38}, "shares_at_the_fermi_level_percent": {"Hf 5d": 47, "Al 3p": 24, "Pd 4d": 15, "Cu 3d": 4, "the rest": 11}, "states_at_the_fermi_level_per_eV_per_atom_of_its_element": {"Hf 5d": 0.65, "Pd 4d": 0.14, "Cu 3d": 0.1, "Al 3p": 0.34}}, "structure": {"cell": {"a": 4.259, "c": 8.365}, "sites": [["Hf", "1a", 0, 0, 0], ["Hf", "1b", "1/3", "2/3", 0.5015], ["Pd", "1a", 0, 0, 0.3288], ["Pd", "1a", 0, 0, 0.6647], ["Pd", "1b", "1/3", "2/3", 0.8464], ["Cu", "1b", "1/3", "2/3", 0.168], ["Al", "1c", "2/3", "1/3", 0.2505], ["Al", "1c", "2/3", "1/3", 0.7536]], "relaxed_in": "r²SCAN", "starting_structure": "a calculated one from the Open Quantum Materials Database"}, "ground_state": {"method": "r²SCAN", "program": "our DFT code", "energy_above_hull_meV_per_atom": 13, "magnetic_order": "none"}, "notes_on_the_results": {"notes": ["Within 1.5 eV of the Fermi level the density of states, per eV and atom and averaged over about 0.1 eV, is highest (0.64) at −0.35 eV. Within 1.5 eV of the Fermi level it is lowest (0.18) at +1.40 eV."]}, "run_times": {"this_property": ["Our DFT code, r²SCAN single point with density of states (8 atoms, 500 k-points, 2,592-point k-mesh for the density of states): 31 s on 16 vCPUs (AMD EPYC)."]}}